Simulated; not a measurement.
{"formula": "K4Na2SbAs", "space_group": "P-6m2", "property": "band gap", "method": {"name": "HSE06, without phonons or spin–orbit coupling, but for the values that name the coupling", "program": "dft", "known_error": "In our tests on 27 semiconductors to which it gave under 1 eV, HSE06 missed the measured gap by 0.2 eV on average."}, "notes": ["The change that spin–orbit coupling makes to the gap is from HSE06 made self-consistent with it.", "In our tests on 16 gaps under 4 eV, HSE06 with the coupling was 0.2 eV narrower than measured on average, and it can be 1 eV narrower in an ionic crystal."], "values": {"band_gap_eV": 0.81, "gap_type": "direct", "valence_top_at": "Γ", "conduction_bottom_at": "Γ", "least_direct_gap_eV": 0.81, "band_gap_with_spin_orbit_eV": 0.64, "least_direct_gap_with_spin_orbit_eV": 0.64}, "structure": {"cell": {"a": 5.449, "c": 10.658}, "sites": [["K", "2g", 0, 0, 0.3415], ["K", "2h", "1/3", "2/3", 0.1716], ["Na", "1e", "2/3", "1/3", 0], ["Na", "1f", "2/3", "1/3", 0.5], ["Sb", "1a", 0, 0, 0], ["As", "1d", "1/3", "2/3", 0.5]], "relaxed_in": "r²SCAN+rVV10", "starting_structure": "a calculated one from the Open Quantum Materials Database"}, "ground_state": {"method": "r²SCAN+rVV10", "program": "dft", "energy_above_hull_meV_per_atom": 7, "band_gap_eV": 0.66, "band_gap_with_spin_orbit_eV": 0.52, "magnetic_order": "none"}, "run_times": {"this_property": ["HSE06 single point with band energies (8 atoms, 75 k-points, bands at 6 k-points): 26 s on 16 vCPUs (AMD EPYC).", "HSE06 single point (8 atoms, 18 k-points): 7 s on 16 vCPUs (Intel Xeon).", "HSE06+SOC single point (8 atoms, 18 k-points): 23 s on 16 vCPUs (AMD EPYC).", "Together these used 15 vCPU-minutes."]}}